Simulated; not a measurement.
{"series": "The residual resistivity of PdAl (B20) as it loses its order", "what_changes": "the long-range chemical order, and lastly the lattice", "about": "These values are gathered from the members' own records, and the series may have further members that aren't given here. A pair of members is compared in the methods that have both. The methods disagree on it if two put it in opposite orders, each by more than any stated margin, and it's otherwise too close to tell if one is within that margin. Signs are counted likewise. A percentage is null where the mean size is within the margin. Agreement between methods doesn't show that they're right.", "quantities": [{"quantity": "the residual resistivity, in µΩ·cm", "methods_and_checks": [{"for": ["an order of 0.75", "an order of 0.00"], "about": "The Kubo–Greenwood formula on plane-wave DFT in VASP, with our own extrapolation from an added scattering rate η to none, in three random supercells of about 200 sites, with their atoms at rest after relaxations by a learned potential and then PBEsol. The cells' scatter leaves a value unsure by several per cent or more, in all the methods alike, so close members' order is unsure. We didn't calculate whether a crystal would hold so much disorder. We compared about 680 of our results with about 3 defects for each 100 sites, in PBEsol, with the dilute limit by another method and program, which they needn't match exactly. In hosts with ample carriers, about 530 defects with no spin gave a median of 0.99 times that limit, with four fifths between 0.78 and 1.22 times, and all between 0.3 and 2.5. Another 70 weak scatterers, whose limit is under 5 µΩ·cm, gave 0.8 to 2.3 times, and 34 that were run with spin 0.2 to 1.9. In semimetals and other hosts with few carriers, 46 gave 0.1 to 3.3 times. That leaves out the cases that we call unresolved and ten whose guests lay in another place, and no larger amount was compared. The functionals share these errors, so their spread is no bound on them. This method narrowly passed its lab check on crystals. r²SCAN (or PBEsol, for three with moments) was off by a factor of 1.32 on average, where our limit for passing is 1.35, against the measured residual resistivities of 21 crystals with 2 to 26% of vacancies or solutes. It gave 0.6 to 1.3 times the measured value, but 3.5 times for one nitride whose perfect crystal is unstable. It put in the right order all ten pairs that differ only in amount, and whose measured values differ by over 20%. None had interstitials or exchanged atoms, and none was of NiAl, TiN, Ru, Mo, Rh or Ir."}, {"for": ["amorphous"], "about": "The Kubo–Greenwood formula on plane-wave DFT in VASP, with our own extrapolation from an added scattering rate η to none, in three glasses of about 140 atoms that a learned potential quenched, with their atoms at rest after relaxations by a learned potential and then PBEsol. The cells' scatter leaves a value unsure by several per cent or more, in all the methods alike, so close members' order is unsure. We haven't tested the size of the glass's cell, or the speed of its quench. This method missed its lab check on glasses. r²SCAN (or PBEsol, for one with moments) was off by a factor of 1.5 on average, where our limit for passing is 1.35, against the measured resistivities of 14 amorphous alloys of transition metals with Si, Al or N. It was too low for 12 of them, and sevenfold too low for the richest in Si. It also put two of Ti with Si in the wrong order, among three pairs that differ only in composition. All were of two elements, only one had N, and none had Cu, Ru, Rh, Ir, B, C, O or two transition metals."}], "members": [{"member": "an order of 0.75", "r²SCAN": 90.4, "PBEsol": 89.1, "LDA": 88.3}, {"member": "an order of 0.00", "note": "In the relaxation up to 90% of a cell's atoms on sites moved by over 0.6 Å, so the lattice has partly rebuilt itself, and the name says only how it began. A cell changed its shape by 18%, which a film's surroundings might not allow.", "r²SCAN": 116.0, "PBEsol": 115.0, "LDA": 114.0}, {"member": "amorphous", "note": "A glass began to crystallise in its first quench, and was cooled again faster.", "r²SCAN": 103.0, "PBEsol": 101.0, "LDA": 99.6}], "agreement": {"margin": 2.0, "all methods": {"on_each_member's_sign": {"agree": 3, "disagree": 0}, "on_each_pair's_order": {"agree": 3, "disagree": 0}}, "PBEsol against r²SCAN": {"on_each_member's_sign": {"agree": 3, "disagree": 0}, "on_each_pair's_order": {"agree": 3, "disagree": 0}, "mean_difference": -1.43, "mean_absolute_difference_as_percent_of_the_mean_size": 1.4, "mean_absolute_difference_in_changes_between_members_as_percent_of_their_mean_size": 3.9}, "LDA against r²SCAN": {"on_each_member's_sign": {"agree": 3, "disagree": 0}, "on_each_pair's_order": {"agree": 3, "disagree": 0}, "mean_difference": -2.5, "mean_absolute_difference_as_percent_of_the_mean_size": 2.4, "mean_absolute_difference_in_changes_between_members_as_percent_of_their_mean_size": 5.5}}}]}